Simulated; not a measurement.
{"formula": "NbFeSb", "space_group": "F-43m", "property": "sound speeds, the Debye temperature, and rough estimates of the thermal conductivity", "method": {"name": "Christoffel's equation for sound, starting from the crystal as relaxed in MS2", "program": "VASP 6.6.1", "run_in": "MS2", "by_quantity": ["Debye temperature, longitudinal speed of sound, transverse speed of sound: MS2, from the elastic constants"], "in_general": "The elastic constants, from strained cells in the ground state's own method, give the speeds and the Debye temperature. Cahill's model gives the conductivity of a glass, and Slack's formula a rough one for the crystal, with no scattering calculated and the anharmonicity guessed from Poisson's ratio. In our test on 51 measured crystals, with r²SCAN's elastic constants, Slack's was typically off by a factor of 2.6, either way. The ground state's own program gives the stresses. Our own scripts fit the elastic constants to them, and apply the published formulas."}, "structure": {"cell": {"a": 5.897}, "sites": [["Nb", "4a", 0, 0, 0], ["Fe", "4c", 0.25, 0.25, 0.25], ["Sb", "4b", 0.5, 0.5, 0.5]], "relaxed_in": "MS2", "starting_structure": "a calculated one from the Materials Project"}, "values": {"longitudinal_sound_speed_of_a_polycrystal_in_km/s": 5.87, "shear_sound_speed_of_a_polycrystal_in_km/s": 3.22, "Debye_mean_of_the_sound_speeds_in_km/s": 3.57, "highest_sound_speed_in_any_direction_in_km/s": 6.29, "lowest_sound_speed_in_any_direction_in_km/s": 2.9, "acoustic_impedance_of_a_polycrystal_in_MRayl": 51.5, "Debye_temperature_from_the_elastic_constants_in_K": 412, "least_lattice_thermal_conductivity_at_300_K_by_Cahill's_model_in_W/(m_K)": 0.91, "lattice_thermal_conductivity_at_300_K_by_Slack's_formula_in_W/(m_K)": 28.7}, "notes_on_the_results": {"notes": ["Sound, from the elastic constants by VASP's MS2: in a polycrystal 5.87 km/s lengthwise and 3.22 in shear, from a bulk modulus of 181 GPa, a shear modulus of 90.7 GPa and a density of 8.76 g/cm³. Its acoustic impedance is 51.5 MRayl.", "The three waves' speeds in km/s are 6.29, 2.90 and 2.90 along a. Over all directions they range from 2.90 to 6.29.", "Debye temperature: 412 K, from a mean speed of 3.57 km/s, which is over the single crystal's directions and weights the slowest waves most.", "Cahill's model gives 0.91 W/(m K) at 300 K for the conductivity that its lattice would have as a glass, which is roughly the least that it could have.", "Slack's formula gives 29 W/(m K) at 300 K, for 3 atoms in the primitive cell and a Grüneisen parameter of 1.69, which is only guessed from Poisson's ratio, 0.29. No scattering of phonons was calculated."]}, "run_times": {"this_calculation": ["The learned potential PET-OMat, finite-difference Hessian to precondition DFT's relaxation, 2 runs (3 atoms): 10 to 12 s each on 4 vCPUs (AMD EPYC).", "VASP, MS2 relaxation in a fixed cell for the elastic constants, 2 runs (3 atoms, 1,024 k-points, 3 steps): 4.9 to 6.0 min each on 16 vCPUs (Intel Xeon).", "Together these used 2.9 vCPU-hours."]}}